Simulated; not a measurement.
{"formula": "Zr4GaSi", "space_group": "P4/mcc", "property": "electric field gradients and quadrupole couplings", "method": {"name": "r²SCAN", "program": "dft", "known_error": "In our tests on 74 crystals, 83 quadrupole couplings of various elements lay typically 10% from the measured ones, and within 25% four times in five, though small ones can be far off."}, "notes": ["The gradients are for atoms at rest. Vzz is the tensor's principal value of largest size. A coupling is the size of eQVzz/h, for the isotope's tabulated quadrupole moment Q (Stone, IAEA, INDC(NDS)-0833, 2021)."], "caution": "Some of these results are doubtful; see the notes after them.", "values": {"sites": {"Zr": {"Vzz_1e21_V_per_m2": 6.91, "asymmetry": 0.14, "isotope": "91Zr", "quadrupole_coupling_size_MHz": 29.4, "highest_NQR_line_MHz": 8.79}, "Ga": {"Vzz_1e21_V_per_m2": 6.73, "asymmetry": 0.0, "Vzz_axis": "along c (towards a neighbouring Ga)", "isotope": "69Ga", "quadrupole_coupling_size_MHz": 27.8, "highest_NQR_line_MHz": 13.9}, "Si": {"Vzz_1e21_V_per_m2": 4.86, "asymmetry": 0.0}}}, "structure": {"cell": {"a": 6.668, "c": 5.364}, "sites": [["Zr", "8m", 0.1588, 0.3478, 0], ["Ga", "2a", 0, 0, 0.25], ["Si", "2c", 0.5, 0.5, 0.25]], "relaxed_in": "r²SCAN", "starting_structure": "a calculated one from the Alexandria database"}, "ground_state": {"method": "r²SCAN", "program": "dft", "energy_above_hull_meV_per_atom": 1, "magnetic_order": "none"}, "notes_on_the_results": {"notes": ["By Löwdin's projections, Ga's p orbital along the axis of Vzz holds 0.73 electrons, and the two across it 0.96 each on average. These counts move charge from anions to cations, so they compare only between sites with like neighbours, and to about 0.03 electron. In our tests such counts followed large changes of a gradient, but not always those of about 10%.", "At Zr and Si, a coarser mesh of k-points may change the gradient by up to a quarter, or by 0.04 × 10²¹ V/m² where it is small."]}, "run_times": {"this_property": ["r²SCAN single point with electric field gradients (12 atoms, 768 k-points): 11 s on 16 vCPUs (AMD EPYC).", "r²SCAN single point with electric field gradients (12 atoms, 360 k-points): 18 s on 4 vCPUs (AMD EPYC).", "r²SCAN single point (12 atoms, 360 k-points): 27 s on 4 vCPUs (AMD EPYC).", "Together these used 5.9 vCPU-minutes."]}}